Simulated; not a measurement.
{"formula": "YAl3(BO3)4", "space_group": "R32", "property": "Seebeck coefficient against doping and temperature", "of": {"carriers": "electrons"}, "method": {"name": "Boltzmann equation at a constant relaxation time, on HSE06's bands with spin–orbit coupling, as our own script fitted them to its levels and r²SCAN's", "program": "The DFT code and BoltzTraP2 26.3.1"}, "notes": ["BoltzTraP2 interpolated the bands from 85 k-points that symmetry leaves distinct, and misses further points near the edges by about 1 meV.", "Each mass is that of one parabolic band with as many electrons and the same conductivity or Seebeck coefficient.", "The values without an axis are for grains of all orientations side by side.", "While one sign of carrier conducts, the coefficient depends on how the relaxation time changes with energy, and not on its length. The second set of values has scattering in proportion to the density of states, which in doped crystals missed measurements by more, nearly always falling short, and sometimes had the wrong sign.", "The highest power factor is sought among the dopings of 10¹⁷ to 10²¹ per cm³ that give the coefficient the carriers' own sign, and leave the Fermi level within 0.5 eV of the gap.", "Doping only moves the Fermi level in the static crystal's bands, which is crude at 10²¹ per cm³. Phonon drag and polarons are left out, and whether the crystal can be so doped or so heated isn't calculated.", "The remaining notes are on the crystal's structure and ground state.", "The gap in r²SCAN is typically 20 to 30% too narrow, by our tests."], "caution": "Some of these results are doubtful; see the notes after them.", "structure": {"cell": {"a": 9.286, "c": 7.225}, "sites": [["Y", "3a", 0, 0, 0], ["Al", "9d", 0.4442, 0, 0], ["B", "3b", 0, 0, 0.5], ["B", "9e", 0.557, 0, 0.5], ["O", "9e", 0.1488, 0, 0.5], ["O", "9e", 0.4087, 0, 0.5], ["O", "18f", 0.0331, 0.816, 0.1881]], "relaxed_in": "r²SCAN", "starting_structure": "a calculated one from the Materials Project"}, "values": {"net_doping_per_cm3": [1e+18, 1e+19, 1e+20, 1e+21], "seebeck_coefficient_microvolt_per_K": {"300 K": [-704, -506, -309, -122], "600 K": [-761, -562, -364, -164], "900 K": [-782, -583, -385, -183]}, "seebeck_coefficient_with_scattering_by_density_of_states_microvolt_per_K": {"300 K": [-652, -454, -261, -96], "600 K": [-733, -535, -337, -144], "900 K": [-767, -569, -371, -173]}, "seebeck_coefficient_by_axis_microvolt_per_K": {"a": {"300 K": [-699, -501, -305, -120], "600 K": [-765, -567, -369, -173], "900 K": [-792, -594, -396, -196]}, "c": {"300 K": [-706, -508, -311, -123], "600 K": [-759, -560, -362, -161], "900 K": [-777, -579, -380, -176]}}, "conductivity_over_relaxation_time_1e18_per_ohm_m_s": {"300 K": [0.0089, 0.089, 0.88, 7.7], "600 K": [0.0066, 0.066, 0.65, 5.9], "900 K": [0.005, 0.05, 0.5, 4.5]}, "conductivity_over_relaxation_time_by_axis_1e18_per_ohm_m_s": {"a": {"300 K": [0.0041, 0.04, 0.4, 3.4], "600 K": [0.003, 0.03, 0.29, 2.7], "900 K": [0.0024, 0.024, 0.23, 2.1]}, "c": {"300 K": [0.019, 0.19, 1.8, 16], "600 K": [0.014, 0.14, 1.4, 12], "900 K": [0.01, 0.1, 1.0, 9.2]}}, "fermi_level_above_the_conduction_band_bottom_eV": {"300 K": [-0.15, -0.09, -0.03, 0.05], "600 K": [-0.36, -0.24, -0.12, 0.02], "900 K": [-0.58, -0.4, -0.22, -0.03]}, "conductivity_mass_in_electron_masses": {"300 K": [3.2, 3.2, 3.2, 3.6], "600 K": [4.3, 4.3, 4.3, 4.8], "900 K": [5.6, 5.6, 5.7, 6.2]}, "seebeck_mass_in_electron_masses": {"300 K": [5.1, 5.1, 5.1, 4.6], "600 K": [4.0, 4.0, 3.9, 3.5], "900 K": [3.1, 3.1, 3.1, 2.8]}, "highest_power_factor_over_relaxation_time_1e10_W_per_m_K2_s": {"300 K": 13, "600 K": 16, "900 K": 15}, "doping_at_that_power_factor_per_cm3": {"300 K": 5e+20, "600 K": 7e+20, "900 K": 9e+20}, "seebeck_coefficient_at_that_power_factor_microvolt_per_K": {"300 K": -173, "600 K": -191, "900 K": -196}, "gap_of_these_bands_eV": 7.37}, "ground_state": {"method": "r²SCAN", "program": "dft", "energy_above_hull_meV_per_atom": 0, "magnetic_order": "none"}, "notes_on_the_results": {"notes": ["The bands are r²SCAN's, corrected by a fit to HSE06's own levels at 36 k-points. Near the edges the fit misses a point that is left out of it by about 4 meV, on average.", "The bands have a gap of 7.37 eV, against a gap of 6.10 eV in r²SCAN with spin–orbit coupling.", "Within 0.3 eV of their bottom, the conduction bands have minima at a point near k = (0, 0.01, 0.57) (2 valleys). Here k is in the reciprocal axes of the conventional cell. Valleys with a barrier of under 15 meV between them count as one."], "on_the_method": {"known_error": "In our only tests with gaps over 1 eV in r²SCAN, on three oxides and TiCoSb, whose gaps reach 2.2 eV, it fell short of all 14 measured coefficients, typically by a third."}}, "run_times": {"this_property": ["r²SCAN+SOC single point with band energies, 4 runs (20 atoms, 4×4×4 k-mesh): from 11 s (bands at 6 k-points) to 33 s (bands at 81 k-points) on 16 vCPUs (AMD EPYC), summing to 76 s.", "Gaussian-process model of a hybrid's correction to the bands, 3 runs: 1 to 2 s each on 4 vCPUs (AMD EPYC), summing to 5 s.", "HSE06+SOC single point with band energies, 2 runs (20 atoms, 3×3×3 k-mesh, light settings): 2.1 min (bands at 12 k-points) and 3.8 min (bands at 18 k-points) on 16 vCPUs (AMD EPYC).", "BoltzTraP2, band interpolation and Boltzmann transport (20 atoms, 26 bands, 85 irreducible k-points): 9 s on 4 vCPUs (AMD EPYC).", "BoltzTraP2, band interpolation and search for valleys (20 atoms, 26 bands, 85 irreducible k-points): 3 s on 4 vCPUs (AMD EPYC).", "Together these used 1.9 vCPU-hours."]}}